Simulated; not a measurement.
{"reaction": "Cr(CO)5 → Cr(CO)4 + CO", "what": "Loss of CO from pentacarbonylchromium as a neutral molecule, in the gas", "ligands": {"CO": "carbonyl"}, "about": "Each species is calculated as one uncharged molecule in vacuum, in its lowest form found, whatever its form in a real solid, liquid or vapour. Molecules are chosen to fill series, and some have never been made.", "series": ["Loss of CO from M(CO)5 as a neutral molecule, in the gas", "Loss of CO from Cr(CO)ₙ as a neutral molecule, in the gas"], "method": {"program": "The DFT code, in Gaussian basis sets, with all electrons and scalar relativity (X2C).", "structures": "Shapes, conformers and spins were searched with the learned potential OrbMol-v2. The lowest few of each spin were then relaxed in PBE0-D3(BJ), which also gave the harmonic vibrations. That used x2c-TZVPPall on C and H, and the energies' basis on other atoms.", "energies": "Single points on those structures, each with a search for lower electronic states, in x2c-TZVPPall (quadruple zeta from K on) with added diffuse functions, and with no counterpoise correction. Open shells are unrestricted, and so is a singlet where that lowers it. Each species has the spin that is lowest in ωB97M-V, which is the main method. ωB97M(2) is a double hybrid. Its second-order term can fail badly for a partly filled d shell, above all in the first row.", "CCSD(T)": "On restricted Hartree–Fock orbitals, in x2c-TZVPPall, plus MP2's change on going to x2c-QZVPPall with added diffuse functions. Hf to Hg instead have cc-pwCVTZ-PP and cc-pwCVQZ-PP, with core potentials. The valence is correlated, with any shells just under it, and the rest is frozen. It isn't extrapolated to a complete basis.", "thermal_terms": "An ideal gas at 1 bar, of rigid rotors with PBE0-D3(BJ)'s unscaled harmonic vibrations. The entropy of modes under about 100 cm⁻¹ is damped by Grimme's formula. Only one conformer counts, so entropies and free energies of floppy molecules are rough. All the methods share these terms, and the spin–orbit shift.", "charges_and_bond_orders": "Intrinsic charges and spin populations come from the DFT code's own form of intrinsic atomic orbitals, and bond orders are Wiberg–Mayer indices in similar orbitals.", "spin_orbit_coupling": "Only degenerate radicals' first-order lowering is counted, from their PBE0 orbitals, or for a free atom from the DFT code's built-in PBE atom."}, "check_against_measurements": "On 25 measured binding enthalpies of neutral ligands (mostly CO on transition metals, and amines and ethers on group 13), ωB97M-V is off by a mean of 13 kJ/mol (12%), and misses the marks that were set beforehand. Its changes between like molecules are 52% off, and 23 of the 27 clear ones have the right sign. The other methods' mean errors are PBE0-D3(BJ) 14% (a miss), r²SCAN-D4 17% (a miss), ωB97M(2) 27% (a miss), CCSD(T) 9.9% on 18. CCSD(T)'s leaves out 2 cases with a free Cu atom or opposed spins, withheld by a rule made after this check showed that such values can be far off.", "check_of_the_search": "Of 139 random reactions that were searched again, with 2.5 times the effort and other random starts, 0 of 263 species and 2 of 32 saddles came out over 4 kJ/mol lower. The largest fall in a barrier was 41 kJ/mol (13%). The reaction enthalpies moved by a mean of 0.1 kJ/mol (0.04%). That leaves out 1 whose repeat hadn't ended.", "products_less_reactants": {"enthalpy_at_298_K_kJ_per_mol": {"ωB97M-V": 151.0, "PBE0-D3(BJ)": 173.8, "r²SCAN-D4": 180.7, "ωB97M(2)": 170.2, "CCSD(T)": 162.0}, "agreement": "The 5 values agree on its sign. They span 30 kJ/mol, or 20% of ωB97M-V's.", "its_parts_kJ_per_mol": {"ωB97M-V electronic energy": 157.8, "spin–orbit shift": 0.0, "PBE0-D3(BJ) zero-point energy": -9.4, "heating to 298 K": 2.6}, "PBE0-D3(BJ)_entropy_at_298_K_J_per_mol_K": 159, "ωB97M-V_Gibbs_energy_at_1_bar_kJ_per_mol": {"298 K": 104, "500 K": 70, "700 K": 37}, "D3(BJ)_dispersion's_part_of_PBE0's_value_kJ_per_mol": 9.0}, "the_broken_bond_in_PBE0-D3(BJ)": {"ligand": "CO", "distances_Å": {"Cr–C": 1.893}, "bond_order": 0.79, "relaxed_force_constant_N_per_m": 225, "ligand's_intrinsic_charge_e": -0.07, "ligand's_Bader_charge_e": -0.22, "electronic_energy_to_part_the_unrelaxed_fragments_kJ_per_mol": 189, "their_relaxation_afterwards_kJ_per_mol": {"the rest": -7, "the ligand": -1}}, "ceilings_on_the_rate": {"method": "A rough ceiling, as no path was searched: the equilibrium constant, times the rate at which the two products would rejoin if every collision of hard spheres 5 Å across did so, and at most kT/h. A barrier to rejoining, a change of spin or the need to line up makes the real rate lower, perhaps by powers of ten. It's the forward rate alone, in the high-pressure limit, so a small molecule at a reactor's pressure can be far slower, and a surface far faster. The rates aren't checked against measurements, and an error of 10 kJ/mol changes one 8-fold at 300 °C. The methods share their entropies, whose error can be tenfold too, and isn't in the spread.", "200 °C": {"log10_of_the_rate_per_s": {"ωB97M-V": 1.7, "PBE0-D3(BJ)": -0.9, "r²SCAN-D4": -1.6, "ωB97M(2)": -0.5, "CCSD(T)": 0.4}, "spread_across_methods_in_powers_of_ten": 3.3, "in_ωB97M-V": {"set_by": "the products' parting", "ΔH_kJ_per_mol": 150, "log10_of_the_prefactor_of_exp(−ΔH/RT)_per_s": 18.2}}, "300 °C": {"log10_of_the_rate_per_s": {"ωB97M-V": 4.6, "PBE0-D3(BJ)": 2.5, "r²SCAN-D4": 1.9, "ωB97M(2)": 2.8, "CCSD(T)": 3.6}, "spread_across_methods_in_powers_of_ten": 2.7, "in_ωB97M-V": {"set_by": "the products' parting", "ΔH_kJ_per_mol": 149, "log10_of_the_prefactor_of_exp(−ΔH/RT)_per_s": 18.1}}, "400 °C": {"log10_of_the_rate_per_s": {"ωB97M-V": 6.6, "PBE0-D3(BJ)": 4.8, "r²SCAN-D4": 4.3, "ωB97M(2)": 5.1, "CCSD(T)": 5.7}, "spread_across_methods_in_powers_of_ten": 2.3, "in_ωB97M-V": {"set_by": "the products' parting", "ΔH_kJ_per_mol": 148, "log10_of_the_prefactor_of_exp(−ΔH/RT)_per_s": 18.1}}}, "species": [{"species": "Cr(CO)5", "name": "pentacarbonylchromium", "formula": "C5CrO5", "spin": "singlet", "spins_tried": ["singlet", "triplet", "quintet"], "starts_relaxed": {"by the learned potential": 40, "by DFT, until clearly higher": 3}, "in_PBE0-D3(BJ)": {"bonds_to_the_centre": [{"ligand": "CO", "count": 4, "distances_Å": {"Cr–C": 1.893}, "bond_order": 0.79, "relaxed_force_constant_N_per_m": 225, "ligand's_intrinsic_charge_e": -0.07}, {"ligand": "CO", "count": 1, "distances_Å": {"Cr–C": 1.82}, "bond_order": 1.06, "relaxed_force_constant_N_per_m": 303, "ligand's_intrinsic_charge_e": -0.09}], "angles_degrees": {"C–Cr–C": [90, 179]}, "centre's_charge_e": {"intrinsic": 0.38, "Bader": 1.15}, "dipole_moment_D": 2.3, "highest_filled_level_eV": -7.08, "orbital_gap_eV": 3.7, "zero_point_energy_kJ_per_mol": 112.5, "entropy_at_298_K_J_per_mol_K": 430, "strongest_harmonic_infrared_bands_[cm⁻¹,km/mol]": [[463, 109], [682, 174], [701, 89], [2059, 860], [2081, 4323]], "atoms_Å": "Cr 0.000 0.000 0.000; C 1.654 0.601 -0.699; O 2.616 0.977 -1.177; C -0.803 0.420 -1.579; O -1.307 0.685 -2.572; C -1.668 -0.594 0.671; O -2.698 -0.934 1.015; C -0.367 1.746 0.633; O -0.617 2.809 0.955; C 0.353 -1.739 -0.661; O 0.535 -2.766 -1.116"}}, {"species": "Cr(CO)4", "name": "tetracarbonylchromium", "formula": "C4CrO4", "spin": "singlet", "spins_tried": ["singlet", "triplet", "quintet"], "electronic_energies_of_other_low_spins_over_this_one_kJ_per_mol": {"quintet": {"ωB97M-V": 30.6, "PBE0-D3(BJ)": 32.3, "r²SCAN-D4": 66.2, "ωB97M(2)": 136.2}}, "starts_relaxed": {"by the learned potential": 54, "by DFT, until clearly higher": 6}, "in_PBE0-D3(BJ)": {"bonds_to_the_centre": [{"ligand": "CO", "count": 2, "distances_Å": {"Cr–C": 1.89}, "bond_order": 0.84, "relaxed_force_constant_N_per_m": 221, "ligand's_intrinsic_charge_e": -0.11}, {"ligand": "CO", "count": 2, "distances_Å": {"Cr–C": 1.809}, "bond_order": 1.12, "relaxed_force_constant_N_per_m": 307, "ligand's_intrinsic_charge_e": -0.11}], "angles_degrees": {"C–Cr–C": [88, 90, 175]}, "centre's_charge_e": {"intrinsic": 0.43, "Bader": 1.12}, "dipole_moment_D": 3.9, "highest_filled_level_eV": -6.76, "orbital_gap_eV": 3.8, "zero_point_energy_kJ_per_mol": 89.7, "entropy_at_298_K_J_per_mol_K": 392, "strongest_harmonic_infrared_bands_[cm⁻¹,km/mol]": [[465, 91], [2028, 1255], [2054, 547], [2062, 2360], [2162, 38]], "atoms_Å": "Cr 0.000 0.000 0.000; C -1.070 -1.514 -0.369; O -1.781 -2.354 -0.669; C -1.521 0.970 0.139; O -2.485 1.588 0.212; C 0.040 0.331 -1.778; O 0.053 0.550 -2.905; C 0.971 1.601 0.259; O 1.477 2.620 0.334"}}, {"species": "CO", "name": "carbon monoxide", "formula": "CO", "smiles": "[C-]#[O+]", "spin": "singlet"}], "run_times": ["search over shapes, conformers and spins, with the learned potential OrbMol-v2, 3 runs (2 to 11 atoms): 11 to 100 s each on 4 vCPUs (AMD EPYC, Intel Xeon).", "PBE0-D3(BJ) relaxations and vibrations, in the DFT code (11 atoms): 739 s on 8 vCPUs (AMD EPYC).", "single points in four functionals, with PBE0's charges and bond orders, in the DFT code (11 atoms): 358 s on 8 vCPUs (AMD EPYC).", "PBE0-D3(BJ) relaxations and vibrations, in the DFT code, 2 runs (2 to 9 atoms): 6 to 1,963 s each on 4 vCPUs (AMD EPYC).", "single points in four functionals, with PBE0's charges and bond orders, in the DFT code, 3 runs (2 to 9 atoms): 9 to 448 s each on 4 vCPUs (AMD EPYC).", "CCSD(T) in a triple-zeta basis, and MP2 in a quadruple-zeta one, in the DFT code, 2 runs (9 to 11 atoms): 209 to 528 s each on 16 vCPUs (AMD EPYC).", "CCSD(T) in a triple-zeta basis, and MP2 in a quadruple-zeta one, in the DFT code (2 atoms): 3 s on 4 vCPUs (AMD EPYC).", "PBE0-D3(BJ) single points of the two unrelaxed fragments, in the DFT code (9 atoms): 48 s on 4 vCPUs (AMD EPYC)."]}